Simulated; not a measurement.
{"formula": "YPt", "space_group": "Pnma", "property": "an error bar on a formation energy", "method": {"name": "BEEF-vdW's ensemble, starting from the crystal as relaxed in r²SCAN", "program": "VASP 6.6.1", "settings": {"compare": "elements"}, "run_in": "BEEF-vdW", "as_run": ["Energies in BEEF-vdW, by VASP. Each spread is one standard deviation over its ensemble of functionals, with the structures and densities held.", "The crystal was relaxed again in BEEF-vdW, without spin, as its ground state had no moments, and its volume grew by 2.6%."], "by_quantity": ["formation energy: BEEF-vdW, with its ensemble's spread"], "in_general": "The crystal, its elements and competing phases are relaxed in BEEF-vdW, which has an ensemble of variants (Wellendorff et al., 2012). All variants are GGAs with the same dispersion, so their spread misses shared errors. Of our 124 nonmagnetic compounds, 65% had a measured enthalpy within one spread. BEEF-vdW's formation enthalpies averaged 0.18 eV per atom too shallow for insulators, 0.12 for carbides, nitrides and borides, and about right for intermetallics. VASP gives the energies, their parts, forces and stresses, and ASE makes the ensemble's members from the parts. Our own scripts step the structures to their minima, take differences between phases, and work out the members' spread and shares."}, "notes": ["Energies in BEEF-vdW, by VASP. Each spread is one standard deviation over its ensemble of functionals, with the structures and densities held.", "It wasn't set against any competing phase."], "values": {"formation_energy_in_BEEF-vdW_in_eV_per_atom": -1.266, "spread_of_the_formation_energy_over_BEEF-vdW's_ensemble_in_eV_per_atom": 0.192}, "structure": {"cell": {"a": 7.079, "b": 4.489, "c": 5.555}, "sites": [["Y", "4c", 0.1823, 0.25, 0.1405], ["Pt", "4c", 0.0433, 0.25, 0.6535]], "relaxed_in": "r²SCAN", "starting_structure": "a calculated one from the Materials Project"}, "notes_on_the_results": {"notes": ["The crystal was relaxed again in BEEF-vdW, without spin, as its ground state had no moments, and its volume grew by 2.6%.", "Formation energy: −1.266 eV per atom, with a spread of 0.192, from hcp Y (space group P6_3/mmc) and fcc Pt (space group Fm-3m, ferromagnetic in BEEF-vdW, unlike the real metal)."], "on_the_method": {"uncertainty_of_the_calculation": {"formation energy": "0.19 eV per atom"}}}, "run_times": {"this_calculation": ["VASP, BEEF-vdW single point, 2 runs (8 atoms): 90 s (36 k-points, light settings) and 2.6 min (240 k-points) on 16 vCPUs (AMD EPYC).", "The learned potential PET-OMat, finite-difference Hessian to precondition DFT's relaxation, 2 runs (8 atoms): 8 to 9 s each on 4 vCPUs (AMD EPYC).", "VASP, BEEF-vdW relaxation, 2 runs (8 atoms): 9.1 min (240 k-points, 4 steps) and 10 min (120 k-points, 6 steps) on 16 vCPUs (AMD EPYC).", "VASP, BEEF-vdW single point with its error ensemble, 3 runs: from 28 s (1 atom, 19×19×19 k-mesh, spin-polarised) to 3.0 min (8 atoms, 240 k-points) on 16 vCPUs, summing to 4.0 min.", "Together these used 7.3 vCPU-hours."]}}